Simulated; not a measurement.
{"formula": "Y2WO6", "space_group": "P4_2/mnm", "property": "electric field gradients and quadrupole couplings", "method": {"name": "r²SCAN", "program": "dft", "known_error": "In our tests on 74 crystals, 83 quadrupole couplings of various elements lay typically 10% from the measured ones, and within 25% four times in five, though small ones can be far off."}, "notes": ["The gradients are for atoms at rest. Vzz is the tensor's principal value of largest size. A coupling is the size of eQVzz/h, for the isotope's tabulated quadrupole moment Q (Stone, IAEA, INDC(NDS)-0833, 2021). A site's number counts its element's sites in the structure's order.", "Spin–orbit coupling is left out, which can move the gradients at and beside W. In our tests it moved some heavy elements' by next to nothing, and Bi's in Bi₂Se₃ by over half.", "We haven't compared a gradient at W with measurement, so the known error doesn't cover it.", "The remaining notes are on the crystal's structure and ground state.", "In a wide-gap oxide of Ti, V, Nb, Ta, Mo or W, the gap in r²SCAN is typically 0 to 15% below the measured edge of absorption, by our tests."], "structure": {"cell": {"a": 4.957, "c": 9.911}, "sites": [["Y", "4e", 0, 0, 0.3325], ["W", "2a", 0, 0, 0], ["O", "4f", 0.2748, 0.2748, 0], ["O", "8j", 0.3161, 0.3161, 0.3554]], "relaxed_in": "r²SCAN", "starting_structure": "a calculated one from the Alexandria database"}, "values": {"sites": {"Y": {"Vzz_1e21_V_per_m2": 6.17, "asymmetry": 0.28}, "W": {"Vzz_1e21_V_per_m2": 11.6, "asymmetry": 0.43}, "O1": {"Vzz_1e21_V_per_m2": 2.37, "asymmetry": 0.39, "Vzz_axis": "at right angles to c (towards a neighbouring W)", "isotope": "17O", "quadrupole_coupling_size_MHz": 1.47, "highest_NQR_line_MHz": 0.428}, "O2": {"Vzz_1e21_V_per_m2": 1.62, "asymmetry": 0.73, "Vzz_axis": "at 13° to its shortest bond (to W)", "isotope": "17O", "quadrupole_coupling_size_MHz": 1.0, "highest_NQR_line_MHz": 0.278}}}, "ground_state": {"method": "r²SCAN", "program": "dft", "energy_above_hull_meV_per_atom": 95, "magnetic_order": "none"}, "notes_on_the_results": {"notes": ["By Löwdin's projections, O1's p orbital along the axis of Vzz holds 1.62 electrons, and the two across it 1.68 each on average; O2's p orbital along the axis of Vzz holds 1.64 electrons, and the two across it 1.67 each on average. These counts move charge from anions to cations, so they compare only between sites with like neighbours, and to about 0.03 electron. In our tests an imbalance of under 0.2 electron followed the gradient poorly.", "The remaining notes are on the crystal's structure and ground state.", "The crystal lies 95 meV per atom above another structure of this formula, one from the Materials Project in space group P2/c."]}, "run_times": {"this_property": ["r²SCAN single point with electric field gradients (18 atoms, 192 k-points): 13 s on 4 vCPUs (AMD EPYC).", "r²SCAN single point (18 atoms, 192 k-points): 18 s on 4 vCPUs (AMD EPYC).", "Together these used 2.1 vCPU-minutes."]}}